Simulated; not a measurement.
{"formula": "MnIn2Zr2S6", "space_group": "C2/m", "property": "infrared spectrum", "method": {"name": "r²SCAN, from the harmonic vibrations at Γ and the Born charges, with those charges from Berry phases, and with the electronic permittivity in PBEsol+U (U = 3.9 eV on Mn)", "program": "dft", "known_error": "In our tests of r²SCAN on 200 measured infrared and Raman lines of 41 crystals, half of the frequencies were within 1.6% and nine in ten within 7%, soft ones worst, but no intensity was compared with a measurement; none of those tests was on a magnet."}, "notes": ["By symmetry, the optical modes are 7Ag + 8Bg, seen in Raman spectra alone; and 6Au + 9Bu, seen in infrared spectra alone.", "Only a few kinds of bond are examined in naming a mode's motion, so it may also stretch others.", "The lines are at their harmonic, transverse frequencies, and a negative one is imaginary. Stability away from Γ wasn't calculated. Intensities are areas, averaged over directions and for a mole of the formula as it's written. A relative one has the largest as 100, and is null where symmetry forbids the line. Brackets give the direction of the field that is absorbed. Only the main shares of the kinetic energy are given.", "The remaining notes are on the crystal's structure and ground state.", "r²SCAN can choose the wrong magnetic order, or give one to a crystal that really has none."], "caution": "Some of these results are doubtful; see the notes after them.", "values": {"infrared_active_lines": 15, "strongest_line_cm-1": 163, "its_intensity_km_per_mol": 2379, "total_intensity_km_per_mol": 8276, "highest_polar_longitudinal_frequency_cm-1": 332, "lines": [{"frequency_cm-1": -1, "symmetry": "Bg", "relative_intensity": null, "raman_active": true, "kinetic_energy": "In 100%"}, {"frequency_cm-1": 45, "symmetry": "Au (∥ b)", "relative_intensity": 0, "raman_active": false, "kinetic_energy": "In 64%, Zr 23%"}, {"frequency_cm-1": 48, "symmetry": "Bu (⊥ b)", "relative_intensity": 16, "raman_active": false, "kinetic_energy": "In 64%, S 21%"}, {"frequency_cm-1": 49, "symmetry": "Bu (⊥ b)", "relative_intensity": 24, "raman_active": false, "kinetic_energy": "In 62%, S 24%"}, {"frequency_cm-1": 58, "symmetry": "Ag", "relative_intensity": null, "raman_active": true, "kinetic_energy": "In 97%"}, {"frequency_cm-1": 59, "symmetry": "Bg", "relative_intensity": null, "raman_active": true, "kinetic_energy": "In 97%"}, {"frequency_cm-1": 88, "symmetry": "Bu (⊥ b)", "relative_intensity": 1, "raman_active": false, "kinetic_energy": "Mn 72%, Zr 16%"}, {"frequency_cm-1": 91, "symmetry": "Bg", "relative_intensity": null, "raman_active": true, "kinetic_energy": "Zr 94%"}, {"frequency_cm-1": 121, "symmetry": "Au (∥ b)", "relative_intensity": 7, "raman_active": false, "kinetic_energy": "Mn 87%", "motion": "stretches Mn–S"}, {"frequency_cm-1": 127, "symmetry": "Bu (⊥ b)", "relative_intensity": 1, "raman_active": false, "kinetic_energy": "Mn 51%, Zr 29%, S 18%"}, {"frequency_cm-1": 141, "symmetry": "Ag", "relative_intensity": null, "raman_active": true, "kinetic_energy": "S 94%", "motion": "stretches Mn–S"}, {"frequency_cm-1": 151, "symmetry": "Bg", "relative_intensity": null, "raman_active": true, "kinetic_energy": "S 97%", "motion": "stretches Mn–S"}, {"frequency_cm-1": 159, "symmetry": "Au (∥ b)", "relative_intensity": 86, "raman_active": false, "kinetic_energy": "S 68%, Zr 30%"}, {"frequency_cm-1": 163, "symmetry": "Bu (⊥ b)", "relative_intensity": 100, "raman_active": false, "kinetic_energy": "S 60%, Zr 23%, Mn 17%", "motion": "stretches Mn–S and Zr–S"}, {"frequency_cm-1": 170, "symmetry": "Ag", "relative_intensity": null, "raman_active": true, "kinetic_energy": "Zr 76%, S 24%"}, {"frequency_cm-1": 170, "symmetry": "Bg", "relative_intensity": null, "raman_active": true, "kinetic_energy": "Zr 82%, S 16%"}, {"frequency_cm-1": 190, "symmetry": "Bu (⊥ b)", "relative_intensity": 4, "raman_active": false, "kinetic_energy": "S 77%, Mn 22%", "motion": "stretches Mn–S"}, {"frequency_cm-1": 216, "symmetry": "Ag", "relative_intensity": null, "raman_active": true, "kinetic_energy": "S 100%", "motion": "stretches Mn–S"}, {"frequency_cm-1": 229, "symmetry": "Bg", "relative_intensity": null, "raman_active": true, "kinetic_energy": "S 95%", "motion": "stretches Zr–S"}, {"frequency_cm-1": 243, "symmetry": "Bu (⊥ b)", "relative_intensity": 8, "raman_active": false, "kinetic_energy": "S 97%", "motion": "stretches Zr–S"}, {"frequency_cm-1": 243, "symmetry": "Au (∥ b)", "relative_intensity": 22, "raman_active": false, "kinetic_energy": "S 86%", "motion": "stretches Zr–S"}, {"frequency_cm-1": 245, "symmetry": "Ag", "relative_intensity": null, "raman_active": true, "kinetic_energy": "S 100%", "motion": "stretches Zr–S"}, {"frequency_cm-1": 249, "symmetry": "Bu (⊥ b)", "relative_intensity": 23, "raman_active": false, "kinetic_energy": "S 86%", "motion": "stretches Zr–S"}, {"frequency_cm-1": 250, "symmetry": "Bg", "relative_intensity": null, "raman_active": true, "kinetic_energy": "S 98%", "motion": "stretches Zr–S"}, {"frequency_cm-1": 255, "symmetry": "Au (∥ b)", "relative_intensity": 1, "raman_active": false, "kinetic_energy": "S 99%", "motion": "stretches Zr–S"}, {"frequency_cm-1": 269, "symmetry": "Ag", "relative_intensity": null, "raman_active": true, "kinetic_energy": "S 81%, Zr 19%", "motion": "stretches Zr–S"}, {"frequency_cm-1": 270, "symmetry": "Bg", "relative_intensity": null, "raman_active": true, "kinetic_energy": "S 86%", "motion": "stretches Zr–S"}, {"frequency_cm-1": 295, "symmetry": "Bu (⊥ b)", "relative_intensity": 50, "raman_active": false, "kinetic_energy": "S 48%, Zr 45%", "motion": "stretches Zr–S"}, {"frequency_cm-1": 312, "symmetry": "Ag", "relative_intensity": null, "raman_active": true, "kinetic_energy": "S 100%", "motion": "stretches Zr–S"}, {"frequency_cm-1": 320, "symmetry": "Au (∥ b)", "relative_intensity": 0, "raman_active": false, "kinetic_energy": "S 100%", "motion": "stretches Zr–S"}]}, "structure": {"cell": {"a": 6.409, "b": 11.139, "c": 7.728, "beta": 105.7}, "sites": [["Mn", "2a", 0, 0, 0], ["In", "4h", 0, 0.1645, 0.5], ["Zr", "4g", 0, 0.3334, 0], ["S", "4i", 0.2704, 0, 0.8084], ["S", "8j", 0.2338, 0.1708, 0.1968]], "relaxed_in": "r²SCAN", "starting_structure": "a calculated one from the Alexandria database"}, "ground_state": {"method": "r²SCAN", "program": "dft", "energy_above_hull_meV_per_atom": 40, "magnetic_order": "antiferromagnetic"}, "notes_on_the_results": {"notes": ["HSE06 gave no electronic permittivity. The response to a field didn't converge with the k-points of our usual mesh, and no finer one was run. So PBEsol stood in for HSE06, with a U of 3.9 eV on Mn. In our tests PBEsol+U's value was 8 to 34% above HSE06's in seven magnets, and 81% in one with a narrow gap, so it doesn't compare well with another crystal's in HSE06.", "The second strongest line, at 159 cm⁻¹, is 86% as strong as the strongest, so a small error could make them change places.", "The Born charges, as means over directions and each element's atoms, are 2.41 for Mn, 2.60 for In, 5.35 for Zr and −3.05 for S. A line's dipole needn't follow from the mean Born charges, since their principal values run from 1.26 to 3.36 for Mn, from 1.63 to 4.40 for In, from 3.37 to 6.84 for Zr and from −3.99 to −1.66 for S.", "The lowest vibration at Γ, at 1i cm⁻¹, is too near zero to tell whether the crystal would distort.", "The remaining notes are on the crystal's structure and ground state.", "Without a U, the gap in r²SCAN of a compound with moments on an open d shell can be several times too narrow."]}, "run_times": {"this_property": ["r²SCAN finite-difference Γ-point phonons with their ground state, 2 runs (22 atoms, spin-polarised): 4.3 min (50 k-points) and 19 min (192 k-points) on 16 vCPUs (AMD EPYC).", "r²SCAN single point with Berry-phase polarisation, 19 runs (22 atoms, 108 k-points, spin-polarised): 28 s to 3.0 min each on 16 vCPUs, summing to 23 min.", "HSE06 single point (22 atoms, 16 k-points, spin-polarised): 33 s on 16 vCPUs (AMD EPYC).", "HSE06 DFPT permittivity and Born charges with their ground state (22 atoms, 16 k-points, spin-polarised): 55 min on 32 vCPUs (Intel Xeon).", "PBEsol+U single point, 4 runs (22 atoms, spin-polarised): from 11 s to 21 s (both of those: 12 k-points, light settings) on 4 vCPUs, summing to 61 s.", "PBEsol+U single point (22 atoms, 80 k-points, spin-polarised): 20 s on 16 vCPUs (Intel Xeon).", "PBEsol+U search for the lowest filling of the orbitals, 2 runs (22 atoms, 9 k-points, spin-polarised, light settings): 10 to 18 s each on 4 vCPUs.", "PBEsol+U single point with band energies, 2 runs (22 atoms, 80 k-points, spin-polarised): 25 s (bands at 75 k-points) and 32 s (bands at 44 k-points) on 16 vCPUs.", "PBEsol+U DFPT permittivity and Born charges with their ground state (22 atoms, 50 k-points, 108-point k-mesh for the density and further k-points of its own for the field's response, spin-polarised): 4.5 min on 16 vCPUs (AMD EPYC).", "Together these used 43 vCPU-hours."]}}